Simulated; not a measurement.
{"formula": "Pt6AgAuB2", "space_group": "P6/mmm", "property": "orbital make-up of the electronic states", "method": {"name": "r²SCAN, with Löwdin's projections of the states", "program": "our DFT code", "known_error": "In our tests on 61 crystals, our DFT code and VASP agreed within 0.05 eV on a centre and 1 point on a share nine times in ten, but another choice of orbitals often changes a share by 10 to 60% of itself, and typically moves a centre by 0.1 eV, or by 0.3 for an early metal's d and 0.7 for a metal's p."}, "notes": ["Our DFT code projects the states on free atoms' orbitals, made orthogonal by Löwdin's method, and our own script averages over energy, so counts and shares are approximate.", "A shell's centre is the mean energy of the middle 80% of its filled states, over all its element's atoms, and its marks are the means around their 10% and 90% points. Its count includes its share of the bonds, so a formally empty shell has one too.", "Energies are from the Fermi level, and states are counted down to −12 eV, or −17 for B 2p. A shell may have gaps between its marks, so its centre is a mean and needn't be a level. Weight in a distant band can pull a mark far out, and the centre too.", "Densities of states are of both spins, and are converged to about 5%, except beside narrow peaks and in dips. Those at the Fermi level are averaged over about 0.1 eV, so beside a steep edge they take in its tail.", "The rest of the states lies in shells that aren't named, such as most elements' outer s, or in no orbital, as between the atoms. Most metals' empty p shells aren't projected on, so their neighbours' counts and shares take in part of that weight.", "These states are calculated without spin–orbit coupling, which would split Au 5d and Pt 5d."], "structure": {"cell": {"a": 5.542, "c": 5.512}, "sites": [["Pt", "6i", 0.5, 0, 0.2576], ["Ag", "1a", 0, 0, 0], ["Au", "1b", 0, 0, 0.5], ["B", "2c", "1/3", "2/3", 0]], "relaxed_in": "r²SCAN", "starting_structure": "a calculated one, made by putting other elements into a structure from the Materials Project or the Crystallography Open Database and relaxing it with the learned potential PET-OMat"}, "values": {"filled_shells": {"Pt 5d": {"electrons_per_atom": 8.9, "centre_eV": -3.5, "lower_mark_eV": -6.4, "upper_mark_eV": -1.2}, "Ag 4d": {"electrons_per_atom": 9.9, "centre_eV": -3.98, "lower_mark_eV": -5.6, "upper_mark_eV": -2.2}, "Au 5d": {"electrons_per_atom": 9.8, "centre_eV": -3.57, "lower_mark_eV": -5.3, "upper_mark_eV": -1.4}, "B 2p": {"electrons_per_atom": 2.5, "centre_eV": -5.73, "lower_mark_eV": -7.8, "upper_mark_eV": -1.8}}, "states_at_the_fermi_level_per_eV_per_atom": 0.35, "mean_states_per_eV_per_atom_in_ranges_from_the_fermi_level": {"−1.5 to 0 eV": 0.79, "−0.3 to 0 eV": 0.37, "0 to 0.3 eV": 0.34, "0 to 1.5 eV": 0.26}, "shares_at_the_fermi_level_percent": {"Pt 5d": 64, "B 2p": 8, "Au 5d": 3, "Ag 4d": 1, "the rest": 23}, "states_at_the_fermi_level_per_eV_per_atom_of_its_element": {"Pt 5d": 0.37, "Ag 4d": 0.05, "Au 5d": 0.12, "B 2p": 0.15}}, "ground_state": {"method": "r²SCAN", "program": "our DFT code", "energy_above_hull_meV_per_atom": 24, "magnetic_order": "none"}, "notes_on_the_results": {"notes": ["Within 1.5 eV of the Fermi level the density of states, per eV and atom and averaged over about 0.1 eV, is highest (1.54) at −1.30 eV. Within 1.5 eV of the Fermi level it is lowest (0.19) at the upper end of that range."]}, "run_times": {"this_property": ["Our DFT code, r²SCAN single point with density of states (10 atoms, 448 k-points, 2,352-point k-mesh for the density of states): 13 s on 16 vCPUs (AMD EPYC)."]}}